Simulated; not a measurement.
{"material": "amorphous Al₈₀Y₂₀ oxide", "family": "silicate glasses and oxynitrides", "design": {"base": "Al", "second": "Y", "second_percent": 20, "third": null, "third_percent": 0, "fourth": null, "fourth_percent": 0, "nitrogen": 0}, "nominal_atomic_percent": {"Al": 32.0, "O": 60.0, "Y": 8.0}, "method": "One cell of this glass, which learned potentials quenched from the melt and DFT then relaxed. One cell's values scatter about the glass's. Springs kept the hot anions from pairing. So fast a quench leaves more disorder than a real glass has, and the composition may really crystallise or unmix. VASP then calculated the cells in r²SCAN+rVV10 at one k-point, without spin. A cell counts as relaxed if no force is over 0.15 eV/Å. A learned potential proposes how the ions follow a strain or a field, and directions in which it slides are pinned. That can leave one cell's modulus a fifth too high. The moduli are Voigt's averages, an upper bound. Neighbours are counted within 1.32 times the cation's usual distance to its three nearest anions, and their means are over the cations. The mean bond length averages each kind of bond's median. The formation energy is from the elements' crystals and molecules, whose runs had their own cutoff and k-meshes, with no correction. The electrons' responses are plain r²SCAN's. The spectrum is of independent electrons on a finer mesh, with the empty bands raised by HSE06's shift. Tauc's line is fitted where α is 30,000 to 200,000 per cm, and no gap is given where it ends well below the cells' lowest transitions. The index is at 633 nm, from ε∞ in a finite field, with that spectrum's dispersion.", "check_against_measurements": {"summary": "Against measurements on dense films and bulk glasses of oxides and oxynitrides, this method's mean error, and its root-mean-square error in a change, were: density 1% low and 5% (45 cases); Young's modulus 18% low and 21% (29 cases); index 1% high and 3% (34 cases); dielectric constant κ 3% low and 37% (76 cases); Tauc gap 13% low and 23% (31 cases, and 1 with no value). Over amorphous materials of all sorts, they were 1% high and 2% for 50 bond lengths, and 1% high and 13% for 53 coordination numbers. No formation energy or thermal conductivity was compared.", "properties": {"density": {"bar": "met", "least_change_taken_as_resolved": "12%"}, "Young's modulus": {"bar": "missed, with an error in a change of 21% (23% among films), against a bar of 11% and 64% for predicting no change", "least_change_taken_as_resolved": "26%"}, "refractive index": {"bar": "missed, with an error in a change of 4.1% among films, against a bar of 3.5% and 19% for predicting no change", "least_change_taken_as_resolved": "7%"}, "dielectric constant κ": {"bar": "missed, with an error in a change of 37% (45% among films), against a bar of 15% and 90% for predicting no change", "least_change_taken_as_resolved": "57%"}, "Tauc gap": {"bar": "missed, with an error in a change of 23%, against a bar of 9% and 39% for predicting no change", "least_change_taken_as_resolved": "26%"}, "mean bond length": {"bar": "missed, with an error in a change of 2.7% among films, against a bar of 2% and 22% for predicting no change", "least_change_taken_as_resolved": "4%"}, "mean coordination number": {"bar": "missed, with an error in a change of 13% (15% among films), against a bar of 10% and 69% for predicting no change", "least_change_taken_as_resolved": "17%"}}}, "atoms_in_the_cell": {"Al": 32, "O": 60, "Y": 8}, "density_g_per_cm3": 3.576, "youngs_modulus_gpa": 108.713, "mean_coordination": 4.875, "mean_bond_length_angstrom": 1.957, "formation_energy_ev_per_atom": -3.342, "static_dielectric_constant": 10.159, "refractive_index": 1.736, "tauc_gap_ev": 5.729, "bulk_modulus_gpa": 97.547, "shear_modulus_gpa": 41.359, "electronic_dielectric_constant": 2.961, "hse06_gap_between_levels_at_gamma_ev": 5.089, "failures": [], "structure_from_the_learned_potential": {"cubic_cell_side_angstrom": 10.594, "positions_angstrom": {"Al": [[5.846, 7.563, 3.835], [2.801, 6.154, 8.591], [5.01, 6.713, 6.502], [4.162, 3.574, 7.786], [4.314, 8.693, 9.145], [6.686, 4.789, 7.862], [5.415, 3.006, 10.444], [3.447, 0.963, 9.108], [9.19, 6.098, 9.325], [2.04, 6.777, 5.543], [9.611, 3.016, 7.33], [9.818, 0.269, 2.125], [5.074, 0.674, 2.497], [9.544, 0.872, 9.315], [7.067, 5.616, 0.421], [2.042, 7.879, 0.427], [1.945, 0.844, 1.492], [0.284, 5.491, 7.571], [6.814, 8.763, 1.366], [3.463, 3.168, 1.916], [9.608, 8.804, 0.353], [8.168, 3.494, 5.35], [8.206, 7.348, 6.722], [2.854, 1.311, 5.953], [9.892, 5.758, 4.405], [6.556, 0.423, 10.313], [1.281, 10.106, 9.785], [9.026, 8.26, 3.588], [7.119, 10.015, 7.872], [1.691, 5.644, 2.712], [5.199, 9.958, 5.426], [9.729, 5.821, 1.483]], "O": [[5.604, 3.692, 8.813], [8.928, 7.041, 5.153], [6.754, 2.97, 4.539], [0.577, 8.421, 10.054], [7.941, 9.381, 0.166], [0.113, 10.44, 8.433], [3.642, 3.363, 0.194], [7.293, 8.332, 3.082], [1.616, 6.575, 7.271], [10.11, 0.289, 0.323], [9.791, 6.724, 2.942], [9.247, 6.986, 0.234], [8.371, 9.0, 7.207], [3.54, 10.378, 5.446], [9.487, 6.624, 7.685], [9.229, 4.18, 4.139], [2.756, 4.414, 8.353], [2.954, 9.863, 8.83], [9.304, 9.69, 4.64], [0.759, 0.591, 2.911], [2.321, 6.182, 10.264], [6.897, 2.095, 0.467], [2.9, 2.748, 4.905], [1.901, 9.691, 0.985], [3.679, 6.281, 5.383], [4.963, 1.274, 9.856], [5.891, 10.284, 1.269], [5.573, 8.19, 5.504], [5.816, 5.836, 3.576], [4.177, 7.198, 8.061], [1.107, 5.655, 4.425], [10.578, 5.045, 9.243], [5.849, 9.497, 8.978], [1.796, 2.614, 1.891], [3.818, 8.093, 0.087], [5.784, 4.536, 0.858], [8.355, 4.813, 1.322], [6.37, 0.134, 6.469], [3.518, 1.896, 7.551], [8.041, 3.969, 7.05], [1.45, 8.357, 5.116], [3.247, 4.767, 2.705], [9.154, 2.043, 5.858], [9.693, 9.102, 2.121], [0.093, 4.154, 6.515], [0.609, 4.915, 1.543], [6.359, 7.152, 0.826], [5.117, 4.623, 6.66], [4.998, 2.519, 2.556], [7.832, 0.646, 8.933], [1.998, 1.244, 10.168], [6.722, 6.446, 7.041], [5.834, 0.074, 3.94], [8.658, 1.395, 2.806], [7.565, 5.451, 9.333], [2.1, 7.239, 2.126], [10.048, 2.48, 8.896], [3.375, 0.501, 2.48], [4.484, 8.176, 2.936], [1.123, 0.978, 5.836]], "Y": [[7.317, 3.159, 2.285], [0.715, 2.439, 4.279], [7.788, 0.627, 4.743], [4.702, 4.196, 4.491], [1.461, 3.714, 10.284], [4.383, 6.431, 1.489], [0.106, 9.692, 6.34], [2.553, 9.203, 3.3]]}}, "structure_relaxed_by_dft": {"cubic_cell_side_angstrom": 10.558, "positions_angstrom": {"Al": [[5.81, 7.559, 3.807], [2.815, 6.111, 8.577], [4.998, 6.68, 6.461], [4.168, 3.544, 7.75], [4.341, 8.628, 9.113], [6.656, 4.772, 7.846], [5.364, 2.991, 10.455], [3.458, 0.95, 9.029], [9.159, 6.096, 9.281], [2.042, 6.77, 5.514], [9.598, 2.995, 7.359], [9.806, 0.231, 2.212], [5.091, 0.742, 2.447], [9.54, 0.862, 9.348], [7.037, 5.614, 0.403], [2.064, 7.811, 0.455], [1.814, 0.843, 1.378], [0.294, 5.478, 7.544], [6.765, 8.747, 1.362], [3.351, 2.887, 2.056], [9.596, 8.78, 0.368], [8.154, 3.485, 5.382], [8.172, 7.348, 6.697], [2.812, 1.326, 5.87], [9.847, 5.75, 4.39], [6.543, 0.423, 10.28], [1.345, 10.014, 9.694], [8.982, 8.234, 3.582], [7.083, 10.021, 7.838], [1.704, 5.592, 2.723], [5.153, 9.937, 5.375], [9.686, 5.82, 1.463]], "O": [[5.574, 3.692, 8.816], [8.905, 7.056, 5.135], [6.753, 2.945, 4.569], [0.605, 8.369, 10.048], [7.937, 9.41, 0.212], [0.087, 10.354, 8.436], [3.613, 3.217, 0.324], [7.257, 8.337, 3.075], [1.64, 6.544, 7.248], [10.137, 0.324, 0.408], [9.695, 6.693, 2.93], [9.197, 6.988, 0.223], [8.319, 9.02, 7.126], [3.491, 10.366, 5.304], [9.472, 6.64, 7.649], [9.198, 4.159, 4.144], [2.771, 4.373, 8.346], [2.987, 9.797, 8.75], [9.276, 9.699, 4.584], [0.829, 0.481, 2.947], [2.334, 6.113, 10.258], [6.842, 2.064, 0.539], [2.848, 2.707, 4.754], [1.97, 9.641, 0.972], [3.674, 6.26, 5.34], [4.983, 1.268, 9.747], [5.823, 10.242, 1.241], [5.542, 8.179, 5.48], [5.793, 5.83, 3.539], [4.189, 7.145, 8.034], [1.085, 5.659, 4.419], [10.542, 5.041, 9.213], [5.872, 9.435, 8.963], [1.569, 2.595, 1.839], [3.824, 8.018, 0.074], [5.752, 4.543, 0.836], [8.328, 4.797, 1.283], [6.279, 0.164, 6.457], [3.516, 1.879, 7.46], [8.03, 3.948, 7.077], [1.45, 8.351, 5.074], [3.201, 4.643, 2.695], [9.123, 2.022, 5.888], [9.697, 9.039, 2.127], [0.096, 4.127, 6.507], [0.6, 4.943, 1.542], [6.336, 7.14, 0.825], [5.111, 4.588, 6.626], [5.065, 2.573, 2.625], [7.826, 0.662, 8.912], [1.994, 1.196, 10.061], [6.708, 6.417, 6.986], [5.798, 0.103, 3.9], [8.739, 1.451, 2.881], [7.528, 5.475, 9.284], [2.112, 7.204, 2.161], [10.053, 2.46, 8.92], [3.365, 0.832, 2.28], [4.467, 8.207, 2.911], [1.088, 0.99, 5.83]], "Y": [[7.318, 3.186, 2.318], [0.598, 2.407, 4.226], [7.732, 0.651, 4.761], [4.686, 4.16, 4.439], [1.477, 3.728, 10.306], [4.372, 6.339, 1.506], [0.091, 9.664, 6.305], [2.529, 9.252, 3.273]]}}, "run_times": ["melt and quench on the learned potential PET-MAD-S 1.6, 4 runs (100 atoms): 3,177 to 3,321 s each on 4 vCPUs (Intel Xeon).", "r²SCAN+rVV10 relaxation in VASP, 6 runs (100 atoms): 208 to 643 s each on 16 vCPUs (AMD EPYC, Intel Xeon).", "r²SCAN response to a field in VASP, 4 runs (100 atoms): 685 to 1,475 s each on 16 vCPUs (AMD EPYC, Intel Xeon).", "r²SCAN+rVV10 force constants in VASP, 4 runs (100 atoms): 391 to 611 s each on 16 vCPUs (AMD EPYC, Intel Xeon).", "r²SCAN+rVV10 elastic constants in VASP, 6 runs (100 atoms): 559 to 1,022 s each on 16 vCPUs (AMD EPYC, Intel Xeon).", "HSE06 levels in VASP, 4 runs (100 atoms): 124 to 219 s each on 16 vCPUs (AMD EPYC).", "r²SCAN optical spectrum in VASP, 4 runs (100 atoms): 407 to 568 s each on 16 vCPUs (AMD EPYC, Intel Xeon).", "melt and quench on the learned potential PET-MAD-S 1.6 (with VASP's single points, to correct its pressure), 2 runs (100 atoms): 5,497 to 6,257 s each on 4 vCPUs (AMD EPYC)."]}